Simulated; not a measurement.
{"formula": "GaTe", "space_group": "R3m", "property": "large polarons", "method": {"name": "r²SCAN+rVV10, by Fröhlich's model and Feynman's solution of it, from the band masses, the Born charges and the vibrations at Γ, with the response to a field in r²SCAN", "program": "dft", "known_error": "In our tests on six simple semiconductors and halides, the electrons' coupling lay within 20% of the value that follows from measurements in five (listed by Devreese, arXiv:cond-mat/0004497) and was half of it in CuCl (whose measured phonon we took from memory), and holes, edges of d or f bands and compounds of Pb, Bi or Po weren't tested."}, "notes": ["Spin–orbit coupling is left out. Where an edge is made of the levels of Te, other than s levels, it can change that carrier's mass severalfold, and the other values change with the mass.", "Masses are in electron masses, at the polar phonons' energy from each band edge, and α is the Fröhlich coupling. The model leaves out short-range forces, which can trap a carrier whatever its α.", "Here k is in the reciprocal vectors of the cell that is given.", "The remaining notes are on the crystal's structure and ground state.", "Without spin–orbit coupling, a narrow gap in r²SCAN+rVV10 of a compound of Sb, Te, Hg or Tl can be too wide as well as too narrow."], "caution": "Some of these results are doubtful; see the notes after them.", "values": {"electron_frohlich_coupling": 0.225, "electron_polaron_binding_meV": 5.6, "electron_polaron_mass_m_e": 0.27, "hole_frohlich_coupling": 0.267, "hole_polaron_binding_meV": 6.7, "hole_polaron_mass_m_e": 0.26, "mean_longitudinal_polar_phonon_meV": 25}, "structure": {"cell": {"a": 4.071, "c": 25.381}, "sites": [["Ga", "3a", 0, 0, 0], ["Ga", "3a", 0, 0, 0.0956], ["Te", "3a", 0, 0, 0.2839], ["Te", "3a", 0, 0, 0.4785]], "relaxed_in": "r²SCAN+rVV10", "starting_structure": "a calculated one from the Alexandria database"}, "ground_state": {"method": "r²SCAN+rVV10", "program": "dft", "energy_above_hull_meV_per_atom": 0, "magnetic_order": "none"}, "notes_on_the_results": {"notes": ["ε∞ is 8.56 and ε₀ is 10.2, and 1/ε∞ − 1/ε₀, as a mean over directions, is 0.0182. The longitudinal polar modes that screen most lie at about 25 meV.", "Electrons, at the zone-boundary point k = (0, 0.5, 1): the conductivity mass is 0.26, and α uses ⟨√m⟩² = 0.28. Summed over the polar modes, α is 0.22, and with a mean phonon of 25 meV the length √(ħ/2mω) is 23.5 Å. The polaron is bound by 5.6 meV, and its mass is 0.27. With the band's anisotropy, the coupling is taken to add to the polaron's mass as α = 0.25 would in a round band. By direction and band, the masses run from about 0.17 to 0.68 or more, so one mass stands for them only roughly.", "Holes, at the zone-boundary point k = (0, 0, 1.5): the conductivity mass is 0.25, and α uses ⟨√m⟩² = 0.35. Summed over the polar modes, α is 0.27, and with a mean phonon of 25 meV the length √(ħ/2mω) is 21.0 Å. The polaron is bound by 6.7 meV, and its mass is 0.26. With the band's anisotropy, the coupling is taken to add to the polaron's mass as α = 0.36 would in a round band. By direction and band, the masses run from about 0.095 to 0.89 or more, so one mass stands for them only roughly.", "With so narrow a calculated gap, ε∞ and a light band's mass can be far off, and the polarons' values with them."]}, "run_times": {"this_property": ["r²SCAN+rVV10 finite-difference Γ-point phonons with their ground state (4 atoms, 242 k-points): 21 s on 16 vCPUs (AMD EPYC).", "r²SCAN DFPT permittivity and Born charges with their ground state (4 atoms, 242 k-points, 512-point k-mesh for the density and further k-points of its own for the field's response): 96 s on 4 vCPUs (AMD EPYC).", "r²SCAN+rVV10 single point with band energies, 2 runs (4 atoms, 242 k-points): 16 s (bands at 56 k-points) and 22 s (bands at 98 k-points) on 4 vCPUs (AMD EPYC).", "Together these used 15 vCPU-minutes."]}}